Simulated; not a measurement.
{"formula": "Rb2Zn(SeO4)2·6H2O", "space_group": "P2_1/c", "property": "band gap under pressure", "method": {"name": "r²SCAN, from cells of slightly less and more volume with the shape and atoms relaxed, at 0 K", "program": "dft", "known_error": "In our tests of r²SCAN on nine mostly stiff crystals without moments, the gap's dE/d ln V was on average 1.0 eV from the measured one and its dE/dP 7 meV per GPa, though a soft crystal's error per GPa can be many times that."}, "notes": ["The remaining notes are on the crystal's structure and ground state.", "The gap in r²SCAN is typically 20 to 30% too narrow, by our tests."], "caution": "Some of these results are doubtful; see the notes after them.", "structure": {"cell": {"a": 6.368, "b": 12.566, "c": 9.297, "beta": 105.01}, "sites": [["Rb", "4e", 0.344, 0.1554, 0.6349], ["Zn", "2a", 0, 0, 0], ["H", "4e", -0.0026, 0.184, 0.8531], ["H", "4e", 0.0721, 0.5949, 0.7684], ["H", "4e", 0.0948, 0.1257, 0.2424], ["H", "4e", 0.3151, 0.0895, 0.2075], ["H", "4e", 0.334, 0.5561, 0.4029], ["H", "4e", 0.3231, 0.6385, 0.5266], ["Se", "4e", 0.2691, 0.6369, 0.0946], ["O", "4e", 0.0264, 0.1099, 0.8303], ["O", "4e", 0.0368, 0.6793, 0.1227], ["O", "4e", 0.1646, 0.112, 0.1619], ["O", "4e", 0.2268, 0.565, 0.9423], ["O", "4e", 0.2926, 0.5636, 0.4972], ["O", "4e", 0.4008, 0.5626, 0.2357], ["O", "4e", 0.4243, 0.7399, 0.0831]], "relaxed_in": "r²SCAN", "starting_structure": "a measured one from the Crystallography Open Database"}, "values": {"gap_slope_with_pressure_meV_per_GPa": -16.4, "gap_slope_with_log_volume_eV": 0.43, "least_direct_gap_slope_with_log_volume_eV": -0.76, "hydrostatic_bulk_modulus_GPa": 26.0}, "ground_state": {"method": "r²SCAN", "program": "dft", "energy_above_hull_meV_per_atom": 0, "band_gap_eV": 4.6, "magnetic_order": "none"}, "notes_on_the_results": {"notes": ["With 2% less and more volume (steps of 0.02 in ln V), and the shape and atoms relaxed, the pressure changes by +0.55 and −0.49 GPa, which is a bulk modulus of 26.0 GPa. Each 1% of volume changes a by 0.38%, b by 0.31% and c by 0.27%, and the angles too.", "The r²SCAN gap changes by −10 meV when squeezed and by +7 meV when stretched, so dE/d ln V is 0.43 eV and dE/dP is −16.4 meV per GPa.", "The least direct gap changes by +13 meV when squeezed and by −17 meV when stretched, so its dE/d ln V is −0.76 eV and its dE/dP is 29.2 meV per GPa.", "A slope of under 1 eV in the volume is within the method's error, so even its sign is unsure."]}, "run_times": {"this_property": ["r²SCAN relaxation in a fixed cell, 9 runs (62 atoms, 63 k-points): from 25 s (3 steps) to 2.0 min (5 steps) on 16 vCPUs, summing to 10 min.", "r²SCAN single point with band energies, 3 runs (62 atoms, 12 k-points): from 16 s (bands at 40 k-points) to 45 s (bands at 34 k-points) on 16 vCPUs, summing to 95 s.", "Together these used 3.1 vCPU-hours."]}}